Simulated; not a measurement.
{"formula": "Hf2Pd3CuAl2", "space_group": "P3m1", "property": "relaxed structure and formation energy", "method": {"name": "r²SCAN", "program": "dft", "known_error": "On alloys and other crystals with few anions or none in our tests, it missed measured formation enthalpies by 0.05 eV per atom and volumes by 1.5% on average. Its competing phases and elements may have used any of our builds. Put on one zero, their energies agreed within 0.13 meV per atom in nine of ten, but about one magnetic run in fifty ended in another state."}, "notes": ["A learned potential took the relaxation's first steps, and DFT finished it. No distortion of lower symmetry was looked for, except any that an order of spins or orbitals brings, so the crystal may be unstable against one.", "The values with spin–orbit coupling rest on a further run, with no atom moved. All the others leave it out.", "The hull is built from a list of measured and predicted phases of these elements, in the same method. Most of those were relaxed by a learned potential and then loosely by DFT, which in a few left the potential's cell as it was.", "In our tests the cohesive energies of 22 transition metals missed by 0.4 eV per atom on average, and a compound carries its elements' errors in proportion.", "The states at the Fermi level are averaged over about 0.1 eV.", "A label such as Hf1 counts that element's sites, in the structure's order.", "The formation energy is relative to hcp Hf, fcc Pd (ferromagnetic in r²SCAN, unlike the real metal; the moments lower that metal by about 10 meV per Pd atom), fcc Cu and fcc Al.", "Our list of phases has no other structure of this formula, so none was compared."], "structure": {"cell": {"a": 4.259, "c": 8.365}, "sites": [["Hf", "1a", 0, 0, 0], ["Hf", "1b", "1/3", "2/3", 0.5015], ["Pd", "1a", 0, 0, 0.3288], ["Pd", "1a", 0, 0, 0.6647], ["Pd", "1b", "1/3", "2/3", 0.8464], ["Cu", "1b", "1/3", "2/3", 0.168], ["Al", "1c", "2/3", "1/3", 0.2505], ["Al", "1c", "2/3", "1/3", 0.7536]], "relaxed_in": "r²SCAN", "before_relaxation": {"source": "a calculated one from the Open Quantum Materials Database", "space_group": "P3m1", "cell": {"a": 4.292, "c": 8.395}, "sites": [["Hf", "1a", 0, 0, 0], ["Hf", "1b", "1/3", "2/3", 0.5], ["Pd", "1a", 0, 0, 0.3289], ["Pd", "1a", 0, 0, 0.6648], ["Pd", "1b", "1/3", "2/3", 0.8459], ["Cu", "1b", "1/3", "2/3", 0.1664], ["Al", "1c", "2/3", "1/3", 0.2503], ["Al", "1c", "2/3", "1/3", 0.7525]]}}, "values": {"formation_energy_eV_per_atom": -0.716, "energy_above_hull_meV_per_atom": 13, "cohesive_energy_eV_per_atom": 5.23, "band_gap_eV": 0.0, "states_at_fermi_level_per_eV_per_atom": 0.35, "unenhanced_sommerfeld_coefficient_mJ_per_K2_per_mol_of_atoms": 0.82, "density_g_per_cm3": 10.03, "volume_Å3_per_atom": 16.43, "magnetic_order": "none", "formation_energy_with_spin_orbit_eV_per_atom": -0.717, "band_gap_with_spin_orbit_eV": 0.0, "states_at_fermi_level_with_spin_orbit_per_eV_per_atom": 0.33, "dimensions_of_bonding": 3, "is_polar": true, "nearest_neighbours_Å": {"Pd–Al": 2.54, "Cu–Al": 2.55, "Hf–Pd": 2.75, "Hf–Cu": 2.79}, "neighbours": {"Hf1": "5 Pd (1 at 2.75, 3 at 2.77 and 1 at 2.80 Å), 3 Cu at 2.83 Å and 6 Al (3 at 3.21 and 3 at 3.23 Å)", "Hf2": "1 Cu at 2.79 Å, 7 Pd (3 at 2.81, 3 at 2.85 and 1 at 2.88 Å) and 6 Al (3 at 3.23 and 3 at 3.24 Å)", "Pd1": "3 Al at 2.54 Å, 4 Hf (1 at 2.75 and 3 at 2.85 Å), 3 Cu at 2.80 Å and 1 Pd at 2.81 Å", "Pd2": "3 Al at 2.57 Å, 4 Hf (1 at 2.80 and 3 at 2.81 Å) and 4 Pd (1 at 2.81 and 3 at 2.89 Å)", "Pd3": "3 Al at 2.58 Å, 1 Cu at 2.69 Å, 4 Hf (3 at 2.77 and 1 at 2.88 Å) and 3 Pd at 2.89 Å", "Cu": "3 Al at 2.55 Å, 4 Pd (1 at 2.69 and 3 at 2.80 Å) and 4 Hf (1 at 2.79 and 3 at 2.83 Å)", "Al1": "3 Pd at 2.54 Å, 3 Cu at 2.55 Å and 6 Hf at 3.23 Å", "Al2": "6 Pd (3 at 2.57 and 3 at 2.58 Å) and 6 Hf (3 at 3.21 and 3 at 3.24 Å)"}, "lowest_mixture_of_other_formulas": [{"formula": "Hf2Pd3Cu", "space_group": "P4mm", "share_of_atoms": 0.375, "formation_energy_eV_per_atom": -0.7, "structure_is_from": "OQMD"}, {"formula": "Hf3PdCu2Al3", "space_group": "P-62m", "share_of_atoms": 0.281, "formation_energy_eV_per_atom": -0.579, "structure_is_from": "our own calculations"}, {"formula": "PdAl", "space_group": "P2_13", "share_of_atoms": 0.25, "formation_energy_eV_per_atom": -0.926, "structure_is_from": "the Materials Project"}, {"formula": "HfPdAl", "space_group": "P-62c", "share_of_atoms": 0.094, "formation_energy_eV_per_atom": -0.77, "structure_is_by_analogy": true}], "energy_above_that_mixture_meV_per_atom": 13}, "notes_on_the_results": {"notes": ["No lower state came from starting with parallel or opposed spins."]}, "run_times": {"relaxation_and_ground_state": ["The learned potential PET-MAD, first guess at the structure, which DFT may not use (8 atoms): 13 s on 4 vCPUs (AMD EPYC).", "r²SCAN single point, 8 runs (8 atoms): from 10 s (320 k-points, light settings) to 26 s (320 k-points, spin-polarised, light settings) on 4 vCPUs (AMD EPYC), summing to 2.4 min.", "r²SCAN single point, 4 runs (16 atoms, spin-polarised, light settings): from 17 s to 32 s (both of those: 192 k-points) on 16 vCPUs, summing to 1.7 min.", "r²SCAN relaxation (8 atoms, 375 k-points, 5 steps): 9 s on 16 vCPUs (AMD EPYC).", "r²SCAN single point with band energies (8 atoms, 405 k-points, bands at 212 k-points): 15 s on 16 vCPUs (AMD EPYC).", "r²SCAN single point with density of states (8 atoms, 196 k-points, 1,568-point k-mesh for the density of states): 31 s on 4 vCPUs (AMD EPYC).", "r²SCAN+SOC single point with density of states (8 atoms, 196 k-points, 1,568-point k-mesh for the density of states): 32 s on 16 vCPUs (AMD EPYC).", "Together these used 54 vCPU-minutes."]}}